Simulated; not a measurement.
{"formula": "CsRbTl2Cl4", "space_group": "P2/m", "property": "effective masses", "method": {"name": "r²SCAN+rVV10 without spin–orbit coupling or phonons, as the bare bands' conductivity masses, averaged over each edge's carriers at 300 K", "program": "The DFT code and BoltzTraP2 26.3.1", "known_error": "Without spin–orbit coupling, masses in compounds of Tl, Pb, Bi, Po or At can be far off, and in our tests on two lead chalcogenides were about four times the measured ones or more."}, "notes": ["A carrier's mass is the harmonic mean over directions.", "The distance to the next band is the least at one k-point, among the states within 0.1 eV of the edge.", "Spin–orbit coupling on its heavy atoms can change the masses markedly.", "Coordinates of k are in the reciprocal axes of the conventional cell.", "The remaining notes are on the crystal's structure and ground state.", "Without spin–orbit coupling, the gap in r²SCAN+rVV10 of a halide of Tl or Pb is typically about 10% too narrow.", "With spin–orbit coupling a gap in r²SCAN+rVV10 is usually too narrow, so it needn't be nearer the real one than the gap without."], "values": {"electron_mass_mₑ": 0.52, "electron_masses_by_direction_mₑ": {"at 4° from the normal to the bc plane": 0.64, "across that direction": 0.47}, "electron_density_of_states_mass_mₑ": 0.51, "effective_density_of_conduction_states_at_300_K_per_cm3": 9e+18, "conduction_bottom_at": "zone-boundary point k = (0.5, 0, 0)", "distance_to_the_next_conduction_band_eV": 0.59, "hole_mass_mₑ": 2.0, "hole_masses_by_direction_mₑ": {"along b": 1.9, "at 4° from [101]": 1.9, "at 3° from [10−1]": 2.4}, "hole_density_of_states_mass_mₑ": 2.6, "effective_density_of_valence_states_at_300_K_per_cm3": 1e+20, "valence_top_at": "zone-boundary point k = (0, 0.5, 0.5)", "distance_to_the_next_valence_band_eV": 0.35}, "structure": {"cell": {"a": 7.98, "b": 4.64, "c": 8.059, "beta": 109.58}, "sites": [["Cs", "1a", 0, 0, 0], ["Rb", "1f", 0, 0.5, 0.5], ["Tl", "1e", 0.5, 0.5, 0], ["Tl", "1g", 0.5, 0, 0.5], ["Cl", "2m", 0.2604, 0, 0.7464], ["Cl", "2n", 0.2664, 0.5, 0.2627]], "relaxed_in": "r²SCAN+rVV10", "starting_structure": "a calculated one from the Alexandria database"}, "ground_state": {"method": "r²SCAN+rVV10", "program": "dft", "energy_above_hull_meV_per_atom": 40, "magnetic_order": "none"}, "run_times": {"this_property": ["r²SCAN+rVV10 single point with band energies, 5 runs (8 atoms, 32 k-points): from 5 s (bands at 63 k-points) to 17 s (bands at 320 k-points) on 16 vCPUs, summing to 58 s.", "BoltzTraP2, band interpolation and Boltzmann transport (8 atoms, 3 bands, 574 irreducible k-points): 4 s on 4 vCPUs (AMD EPYC).", "Together these used 16 vCPU-minutes."]}}